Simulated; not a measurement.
{"formula": "Cs2NaUOF5", "space_group": "I4mm", "property": "refractive index and optical absorption", "method": {"name": "r²SCAN+U by independent particles, moved to HSE06's gap, without excitons, local fields, phonons or spin–orbit coupling", "program": "dft", "known_error": "We have no test on magnets, and in our tests on 54 other crystals with direct gaps over 1.2 eV, it missed the refractive index measured below the gap by 3% on average."}, "notes": ["In a magnet one shift for all transitions is crude, and those within an ion's own shell, which colour many such crystals, are missing. Its magnetic order, with its orbitals, has less symmetry than the given structure, and so adds to any difference between polarisations. Domains, or warmth, would average that part out. With uranium, spin–orbit coupling could lower the edge by anything from almost nothing to about 1.2 eV, and no value from this spectrum is corrected for that. If p, d or f levels of uranium form a band edge, spin–orbit coupling mixes them, which can brighten a weak or forbidden transition, though not one that parity forbids, and can shrink the spread between polarisations. r²SCAN+U misplaces the f levels of uranium, so the transitions from or to them are unreliable.", "Spin–orbit coupling, which is left out, splits a partly filled f shell, and may change the gap and this spectrum markedly.", "The onsets share the error of HSE06's gap. We have no test on such magnets, and in our tests on four magnetic dioxides of actinides HSE06 missed the measured gap by 0.3 eV on average.", "Coordinates of k are in the reciprocal axes of the conventional cell.", "The remaining notes are on the crystal's structure and ground state.", "The ground state's moments on uranium are the spins alone, without the orbital moments that spin–orbit coupling brings. The real moments on uranium, and their order, may be quite different, or they may vanish.", "In our tests on UO₂, CeO₂ and CeF₃, the gap in r²SCAN+U was about 1 to 3 eV too narrow (against the measured gaps in Chen and Kaltsoyannis, J. Phys. Chem. C 126, 11426, 2022; Lukens et al., Chemical Science, 2023; and Itoh et al., Journal of Luminescence, 2009).", "With spin–orbit coupling a gap in r²SCAN+U is usually too narrow, so it needn't be nearer the real one than the gap without.", "r²SCAN+U can choose the wrong magnetic order, or give one to a crystal that really has none."], "caution": "Some of these results are doubtful; see the notes after them.", "values": {"refractive_index_at_long_wavelengths": 1.57, "electronic_permittivity": 2.47, "refractive_index_at_589_nm": 1.59, "refractive_index_at_589_nm_by_polarisation": {"across c": 1.57, "along c": 1.63}, "birefringence_at_long_wavelengths": 0.061, "birefringence_at_589_nm": 0.064, "abbe_number": 60, "onset_of_direct_absorption_at_1_per_μm_eV": 3.69, "onset_above_band_gap_eV": 0.05, "onset_of_direct_absorption_at_10_per_μm_eV": 5.74, "direct_absorption_at_589_nm_per_μm": 0, "efficiency_of_an_ideal_solar_cell_0.5_μm_thick_by_direct_absorption_percent": 0.2}, "structure": {"cell": {"a": 6.534, "c": 9.05}, "sites": [["Cs", "4b", 0, 0.5, 0], ["Na", "2a", 0, 0, 0.2371], ["U", "2a", 0, 0, 0.7597], ["O", "2a", 0, 0, 0.9755], ["F", "2a", 0, 0, 0.5102], ["F", "8c", 0.2481, 0.2481, 0.7476]], "relaxed_in": "r²SCAN+U (U = 1 eV on uranium)", "starting_structure": "a calculated one from the Alexandria database"}, "ground_state": {"method": "r²SCAN+U", "program": "dft", "energy_above_hull_meV_per_atom": 43, "magnetic_order": "ferromagnetic", "kind_of_order_is_decided_in_this_method": false}, "notes_on_the_results": {"notes": ["Every transition is moved up by 1.40 eV, which makes the least direct gap 3.66 eV, as in HSE06. That is also its band gap, to within 0.02 eV.", "The transition across r²SCAN+U's least direct gap, at the zone-boundary point k = (0.5, 0, 0.5), is forbidden or nearly so: its Kane energy 2|p|²/m is under 0.01 eV. No transition at that point up to 3.0 eV higher has a mean Kane energy of 1 eV.", "Some polarisation reaches 1 per μm at 3.67 eV, and each has done so by 6.13 eV. But they don't all reach it at once until 6.55 eV. By axis, it is first reached at 3.68 eV across c and 5.59 eV along c.", "Up to 11 eV, the mean ε₂, smoothed by 0.1 eV, has peaks of 0.38 at 5.7 eV, 0.94 at 6.9 eV and 0.49 at 7.5 eV.", "The order of its spins splits polarisations that the given structure makes alike, so the spread of the onsets is unsure, and the birefringence may owe something to that order.", "The remaining notes are on the crystal's structure and ground state.", "The magnetic order is undecided, since the lowest states are too close to rank with confidence.", "An order of the f orbitals strains the crystal by up to 0.4% and shifts atoms by up to 0.03 Å, which is averaged out in the structure that is given."]}, "run_times": {"this_property": ["HSE06 single point with band energies, 2 runs (10 atoms, 48 k-points, bands at 3 k-points, spin-polarised): 4.6 to 5.8 min each on 16 vCPUs (Intel Xeon).", "PBEsol+U single point, 3 runs (10 atoms, 16 k-points, spin-polarised): 6 to 15 s each on 4 vCPUs (AMD EPYC), summing to 29 s.", "PBEsol+U search for the lowest filling of the orbitals (10 atoms, 16 k-points, spin-polarised, light settings): 45 s on 4 vCPUs (Intel Xeon).", "r²SCAN+U single point with independent-particle optics, 2 runs (10 atoms, 192 k-points, spin-polarised): 49 s (1 k-point for the optics, 29 empty bands) and 12 min (50 empty bands, k·p interpolation between the k-points) on 16 vCPUs (Intel Xeon).", "Together these used 6.2 vCPU-hours."]}}